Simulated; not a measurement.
{"material": "amorphous SiO₂/largely crystalline HfO₂ with an oxide layer of 50% Dy and 50% P", "family": "dipole layers between amorphous silica and largely crystalline hafnia", "design": {"dopant": "Dy", "codopant": "P", "share": 50}, "added_cations_1e14_per_cm2": {"Dy": 3.63, "P": 3.63}, "method": "Learned potentials made this structure. NEP89 quenched the two films, and PET-MAD relaxed them, and then, with every mass set to 25 u, melted the middle of the stack at 5000 K, held it at 3200 K for 4.5 ps, cooled it to 1400 K in 9 ps and then to 100 K, and relaxed it. r²SCAN in our DFT code at 500 eV (PAW, Γ point, dipole correction) then relaxed it for up to 12 steps, towards 0.12 eV/Å. Atoms tagged 0 stayed where the potentials put them, and those tagged 2 moved as one body. The undoped stacks' and crystalline oxides' values were calculated beforehand in our DFT code, with the same PAW files. A threshold shift is the vacuum step of a blank, which is the same stack with a layer of HfO₂, less this stack's. The learned potential is poor for open 4f shells, so it melted Y in place of Dy, and only the DFT relaxation tells the two apart. There Dy is trivalent, with its 4f electrons held in the core, so their levels are left out of the gap. In trials with P alone, no chain of bonds joined the silica to the hafnia in 3 of 16 cells. The shift of such a cell is that of two separate faces with the oxide between them, and not of a bonded gate stack.", "check_against_measurements": "This method missed its check: for six elements, differences between mean shifts were 0.32 V off, where 0.25 was allowed and predicting no change gives 0.44. That supports a large change's direction, and not its size. The other quantities are unchecked. Measured with Dy alone, in other stacks: about −0.25 V from a 1 nm cap, of which an unknown share reached the interface (Van Elshocht et al., Journal of Vacuum Science and Technology B 27, 209, 2009). No measured shift was compared for P.", "limits": "There is no silicon channel, gate metal or fixed charge, and the layer was put at the interface by hand. The potentials have no explicit long-range electrostatics. PET-MAD's energies favour large dipoles more than r²SCAN's do, so it probably exaggerates differences between layers. The slab's free faces can set its gap. The melt's height is fixed by an assumed volume for each oxide, which the added thickness mostly repeats.", "note": "This is one small glass. Its step scatters from glass to glass by 0.6 to 1.2 V, depending on the layer, so only the mean of many is a prediction. A state's shares are as our DFT code divides it among the atoms, and another division would give other shares.", "caution": "Some of these results are doubtful; see the notes after them.", "zero_of_the_shifts": "The blank only adds HfO₂ to HfO₂, which should shift nothing, yet its vacuum step lies 0.26 ± 0.05 V from that of the stack with no layer, for an unknown cause. So the zero of these shifts is unsure by about that much, and those from the blank were mostly more negative than the measured ones. This layer's mean shift is negative from the blank and positive from the stack with no layer, so the calculation doesn't show which way it moves a threshold.", "threshold_shift_of_all_cells_V": {"mean": -0.204, "standard_error": 0.08, "cells": 128, "mean_from_the_stack_with_no_layer": 0.061}, "r2SCAN": {"vacuum_step_hafnia_less_silica_eV": -2.307, "slab_gap_eV": 3.507, "highest_filled_state_shares": {"O": 0.95, "Si": 0.04, "Hf": 0.0, "P": 0.0, "Dy": 0.01}, "lowest_empty_state_shares": {"O": 0.39, "Si": 0.0, "Hf": 0.61, "P": 0.0, "Dy": 0.0}, "threshold_shift_V": 0.605, "largest_force_left_eV_per_angstrom": 0.662, "dopants": {"Dy": {"effective_coordination_number": 5.06, "oxygen_bond_angstrom": 2.245, "share_of_its_oxygens_on_Si": 0.45, "share_of_its_oxygens_on_Hf": 0.4}, "P": {"effective_coordination_number": 3.9, "oxygen_bond_angstrom": 1.54, "share_of_its_oxygens_on_Si": 0.31, "share_of_its_oxygens_on_Hf": 0.31}}, "Si_O_Si_bridges": 42, "oxygens_on_one_Si": 12, "O_O_bonds": 0}, "structure_from_the_learned_potentials": {"cell_angstrom": [10.5, 10.5, 30.0], "elements": "O O O O O Si Si Si Si O Si Si O O O O O O O O Si Si O O Si Si O O O O Si O O Si Si O O Si O O Si Si Si Si O Si O O O O O O Si Si O O O Si O O O O O Si O O O O O Si O O Hf O Hf Hf Hf Hf O O O O O O O O O O O Hf O O O O O O O O O O O O O O Hf Hf Hf O O O O O Hf Hf Hf O O O O O Hf Hf Hf Hf Hf Hf O Hf O Hf Hf O O O O O Hf Hf O O Hf O O O O O P O Dy P O O O O O O O O Dy P Dy O O O O Dy P O", "tags": "011010011110010011100101011000111100001111111011100001110000000000111001221111211121211221222121121212211212212121211212122122221122111121222112111111111111111111111111", "positions_angstrom": [[1.5, 6.109, 8.738], [10.261, 9.581, 12.058], [7.161, 6.404, 13.082], [9.453, 1.032, 5.411], [8.24, 7.618, 16.069], [4.208, 8.184, 6.416], [9.647, 2.476, 6.206], [5.185, 5.032, 16.538], [7.182, 7.02, 11.558], [4.243, 9.584, 10.833], [8.12, 4.727, 9.594], [3.072, 6.487, 8.605], [7.533, 4.379, 8.107], [9.536, 5.89, 14.966], [8.498, 3.562, 5.793], [2.8, 2.696, 7.73], [2.242, 1.68, 10.04], [1.694, 1.251, 12.693], [5.679, 7.581, 11.52], [9.347, 2.106, 7.769], [7.524, 4.675, 6.521], [10.208, 4.443, 15.399], [7.769, 8.031, 7.85], [3.089, 3.483, 12.081], [6.704, 9.218, 7.88], [0.015, 6.664, 9.045], [6.216, 5.228, 15.265], [3.265, 4.152, 5.646], [8.193, 6.123, 6.136], [9.105, 8.671, 5.61], [2.666, 1.937, 11.643], [5.839, 3.428, 11.937], [9.176, 10.471, 9.846], [7.031, 2.49, 11.423], [9.963, 10.041, 5.922], [0.976, 9.902, 5.403], [5.645, 8.907, 6.695], [2.952, 1.328, 8.595], [6.459, 1.105, 10.713], [4.177, 1.338, 11.648], [5.773, 6.23, 13.953], [4.836, 8.184, 10.306], [9.509, 9.102, 10.758], [4.514, 3.694, 12.895], [9.624, 5.356, 9.458], [2.338, 2.895, 6.174], [7.418, 2.358, 15.13], [3.775, 6.984, 9.992], [7.31, 5.844, 10.441], [3.351, 7.867, 7.769], [0.69, 3.065, 6.041], [9.98, 10.101, 7.545], [4.397, 5.188, 6.284], [4.915, 0.538, 10.47], [5.877, 8.811, 9.214], [4.648, 5.299, 13.236], [5.934, 4.643, 6.081], [2.359, 10.478, 6.018], [3.961, 5.355, 7.852], [3.424, 9.337, 5.596], [2.252, 0.192, 7.65], [2.692, 1.472, 5.424], [4.458, 0.77, 8.858], [8.807, 7.499, 6.743], [10.143, 7.243, 7.606], [4.354, 6.725, 5.669], [10.423, 7.93, 10.038], [9.571, 3.98, 16.801], [7.986, 3.308, 10.387], [9.003, 0.622, 8.326], [7.481, 0.161, 7.896], [8.177, 8.247, 11.225], [3.962, 5.048, 24.168], [5.112, 3.297, 24.593], [8.203, 8.643, 20.484], [5.63, 3.308, 19.356], [0.247, 7.001, 19.126], [0.325, 10.239, 19.191], [10.361, 3.307, 24.597], [2.127, 0.864, 18.706], [6.837, 6.797, 20.984], [1.638, 3.368, 20.254], [2.669, 3.304, 24.544], [9.674, 5.226, 18.927], [5.432, 5.048, 22.779], [9.396, 3.364, 20.542], [9.374, 6.919, 20.704], [5.431, 8.55, 22.776], [10.358, 10.306, 24.592], [5.673, 10.352, 19.051], [7.916, 10.304, 24.542], [7.958, 8.554, 22.585], [5.432, 1.551, 22.774], [6.982, 1.588, 18.966], [2.667, 10.301, 24.539], [9.397, 10.338, 20.711], [1.763, 5.29, 18.114], [2.711, 1.556, 22.584], [0.766, 0.114, 16.919], [2.709, 8.555, 22.58], [4.068, 6.857, 20.778], [5.109, 10.3, 24.589], [5.106, 6.798, 24.592], [5.517, 10.274, 16.999], [5.556, 6.84, 19.385], [1.297, 10.306, 23.066], [3.09, 1.526, 20.426], [7.96, 5.052, 22.587], [10.357, 6.803, 24.593], [4.171, 10.292, 20.558], [7.915, 6.807, 24.542], [9.636, 3.418, 14.25], [6.55, 3.3, 23.067], [8.33, 1.582, 20.456], [1.3, 3.307, 23.068], [4.5, 1.692, 18.896], [7.04, 5.176, 19.0], [7.961, 1.556, 22.586], [6.824, 8.518, 19.02], [7.919, 3.304, 24.544], [2.988, 5.02, 20.472], [3.959, 8.549, 24.165], [9.21, 8.553, 24.17], [8.34, 5.123, 20.555], [6.546, 6.8, 23.068], [9.213, 5.053, 24.171], [2.665, 6.805, 24.535], [3.965, 1.55, 24.168], [1.541, 6.584, 20.757], [0.147, 3.41, 18.758], [6.548, 10.302, 23.067], [0.181, 8.555, 22.78], [4.124, 3.269, 20.858], [6.883, 3.348, 20.95], [6.859, 10.33, 20.895], [4.335, 8.469, 18.778], [9.213, 1.556, 24.171], [3.004, 8.598, 20.428], [0.183, 1.559, 22.781], [2.71, 5.05, 22.582], [1.295, 6.804, 23.064], [1.59, 10.356, 20.914], [3.082, 0.971, 16.271], [0.181, 5.054, 22.778], [3.586, 4.731, 16.37], [9.875, 1.566, 18.919], [9.696, 7.365, 15.7], [10.359, 6.884, 17.021], [8.03, 5.608, 17.063], [2.267, 5.548, 16.649], [8.054, 2.172, 12.696], [2.599, 6.99, 16.409], [4.448, 5.024, 19.102], [5.77, 3.667, 17.202], [10.47, 8.321, 14.872], [1.303, 4.864, 15.605], [1.61, 8.553, 18.999], [1.362, 2.611, 17.211], [4.492, 8.374, 16.454], [1.864, 1.156, 17.153], [5.316, 1.803, 15.95], [5.531, 6.469, 17.263], [9.573, 8.649, 18.881], [4.615, 2.8, 14.237], [9.374, 0.956, 14.42], [0.545, 10.307, 13.774], [8.569, 2.196, 14.174], [5.157, 7.548, 14.624]]}, "structure_after_r2SCAN": {"cell_angstrom": [10.5, 10.5, 30.0], "elements": "O O O O O Si Si Si Si O Si Si O O O O O O O O Si Si O O Si Si O O O O Si O O Si Si O O Si O O Si Si Si Si O Si O O O O O O Si Si O O O Si O O O O O Si O O O O O Si O O Hf O Hf Hf Hf Hf O O O O O O O O O O O Hf O O O O O O O O O O O O O O Hf Hf Hf O O O O O Hf Hf Hf O O O O O Hf Hf Hf Hf Hf Hf O Hf O Hf Hf O O O O O Hf Hf O O Hf O O O O O P O Dy P O O O O O O O O Dy P Dy O O O O Dy P O", "tags": "011010011110010011100101011000111100001111111011100001110000000000111001221111211121211221222121121212211212212121211212122122221122111121222112111111111111111111111111", "positions_angstrom": [[1.5, 6.109, 8.738], [10.343, 9.665, 12.002], [7.272, 6.438, 12.882], [9.453, 1.032, 5.411], [8.132, 7.305, 16.011], [4.208, 8.184, 6.416], [9.647, 2.476, 6.206], [5.107, 5.259, 16.113], [7.273, 7.094, 11.39], [4.254, 9.588, 10.857], [8.171, 4.746, 9.547], [3.072, 6.487, 8.605], [7.533, 4.379, 8.107], [9.517, 5.936, 14.598], [8.498, 3.562, 5.793], [2.8, 2.696, 7.73], [2.214, 1.646, 10.022], [1.66, 1.379, 12.703], [5.736, 7.588, 11.454], [9.347, 2.106, 7.769], [7.524, 4.675, 6.521], [10.36, 4.563, 14.907], [7.769, 8.031, 7.85], [3.059, 3.549, 11.89], [6.704, 9.218, 7.88], [0.033, 6.686, 9.043], [6.122, 5.39, 14.848], [3.265, 4.152, 5.646], [8.193, 6.123, 6.136], [9.105, 8.671, 5.61], [2.634, 1.973, 11.6], [5.781, 3.534, 11.582], [9.214, 10.544, 9.845], [6.991, 2.541, 11.266], [9.963, 10.041, 5.922], [0.976, 9.902, 5.403], [5.645, 8.907, 6.695], [2.952, 1.328, 8.595], [6.441, 1.114, 10.662], [4.145, 1.354, 11.638], [5.756, 6.395, 13.528], [4.823, 8.197, 10.286], [9.586, 9.171, 10.718], [4.515, 3.831, 12.598], [9.672, 5.36, 9.456], [2.338, 2.895, 6.174], [7.603, 2.942, 15.017], [3.767, 6.993, 9.996], [7.346, 5.92, 10.285], [3.351, 7.867, 7.769], [0.69, 3.065, 6.041], [9.98, 10.101, 7.545], [4.397, 5.188, 6.284], [4.892, 0.55, 10.464], [5.865, 8.819, 9.205], [4.624, 5.452, 12.836], [5.934, 4.643, 6.081], [2.359, 10.478, 6.018], [3.961, 5.355, 7.852], [3.424, 9.337, 5.596], [2.252, 0.192, 7.65], [2.692, 1.472, 5.424], [4.458, 0.77, 8.858], [8.807, 7.499, 6.743], [10.143, 7.243, 7.606], [4.354, 6.725, 5.669], [10.471, 7.964, 10.02], [9.843, 3.985, 16.315], [8.063, 3.329, 10.34], [9.003, 0.622, 8.326], [7.481, 0.161, 7.896], [8.212, 8.355, 11.114], [4.074, 5.231, 23.624], [5.224, 3.48, 24.049], [8.299, 8.803, 19.937], [5.697, 3.507, 18.896], [0.303, 7.146, 18.582], [0.394, 10.392, 18.674], [10.473, 3.49, 24.053], [2.231, 0.932, 18.166], [6.942, 6.961, 20.435], [1.756, 3.515, 19.74], [2.781, 3.488, 24.0], [9.777, 5.334, 18.41], [5.544, 5.232, 22.235], [9.508, 3.504, 20.016], [9.459, 7.085, 20.161], [5.543, 8.733, 22.233], [10.47, 10.489, 24.048], [5.762, 10.524, 18.557], [8.028, 10.488, 23.999], [8.07, 8.737, 22.041], [5.544, 1.735, 22.23], [7.06, 1.812, 18.42], [2.779, 10.485, 23.996], [9.496, 10.505, 20.188], [1.821, 5.482, 17.612], [2.823, 1.74, 22.041], [0.919, 0.3, 16.268], [2.821, 8.739, 22.036], [4.162, 7.062, 20.238], [5.221, 10.484, 24.046], [5.218, 6.982, 24.048], [5.674, 10.437, 16.521], [5.641, 7.043, 18.846], [1.409, 10.49, 22.523], [3.174, 1.713, 19.882], [8.072, 5.236, 22.044], [10.469, 6.986, 24.049], [4.265, 10.503, 20.059], [8.027, 6.99, 23.999], [9.773, 3.544, 13.76], [6.662, 3.484, 22.524], [8.425, 1.753, 19.906], [1.412, 3.49, 22.525], [4.57, 1.902, 18.322], [7.105, 5.3, 18.466], [8.073, 1.739, 22.042], [6.886, 8.722, 18.525], [8.031, 3.487, 24.0], [3.064, 5.218, 19.949], [4.071, 8.733, 23.622], [9.322, 8.737, 23.627], [8.438, 5.284, 19.994], [6.658, 6.984, 22.524], [9.325, 5.236, 23.628], [2.777, 6.989, 23.992], [4.077, 1.734, 23.624], [1.631, 6.751, 20.233], [0.267, 3.548, 18.245], [6.66, 10.485, 22.523], [0.293, 8.739, 22.237], [4.226, 3.439, 20.361], [7.004, 3.521, 20.433], [6.97, 10.539, 20.355], [4.413, 8.713, 18.277], [9.325, 1.739, 23.628], [3.088, 8.797, 19.887], [0.295, 1.742, 22.237], [2.822, 5.234, 22.039], [1.407, 6.988, 22.52], [1.679, 10.546, 20.38], [3.269, 1.058, 15.8], [0.293, 5.238, 22.235], [3.564, 4.867, 15.917], [9.963, 1.708, 18.357], [9.542, 7.364, 15.428], [10.563, 7.051, 16.53], [7.898, 5.1, 16.384], [2.298, 5.762, 16.147], [7.886, 2.241, 12.626], [2.67, 7.185, 15.891], [4.517, 5.204, 18.611], [5.802, 3.926, 16.767], [9.97, 8.501, 14.562], [1.397, 5.085, 15.05], [1.674, 8.709, 18.488], [1.599, 2.763, 16.731], [4.509, 8.624, 15.95], [2.029, 1.298, 16.63], [5.385, 1.982, 15.668], [5.388, 6.705, 16.793], [9.648, 8.826, 18.338], [4.737, 2.989, 13.955], [9.263, 1.162, 14.363], [0.454, 10.459, 13.78], [8.605, 2.448, 13.981], [5.175, 7.735, 14.178]]}, "notes_on_the_results": {"known_limit": "Where our DFT code holds a lanthanide's 4f shell in the core, it uses pslibrary's PAW files with an added f projector. That projector was set by agreement with VASP, so a repeat in VASP isn't wholly independent. "}, "run_times": ["melt and quench of 2 cells with the learned potential PET-MAD, 64 runs (168 atoms): 2,572 to 6,268 s each on 4 vCPUs (AMD EPYC, Intel Xeon).", "r²SCAN relaxation in our DFT code, 128 runs (168 atoms): 143 to 1,090 s each on 16 vCPUs (AMD EPYC, Intel Xeon).", "HSE06 single point in our DFT code, 4 runs (168 atoms): 658 to 1,428 s each on 16 vCPUs (AMD EPYC, Intel Xeon)."]}